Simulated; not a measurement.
{"material": "amorphous AlSmO₃ on InGaAs₂", "family": "amorphous insulators on silicon, germanium and other cubic channels", "design": {"channel": "InGaAs2", "host": "Sm", "guest": "Al", "share": 0.5, "nitrogen": 0}, "what": "one periodic stack of amorphous AlSmO₃ and InGaAs₂(001), with two interfaces", "formula": "Al30Ga24In24Sm30As40O102", "method": "A stack is periodic, with two abrupt interfaces on InGaAs₂(001), and has no native oxide, interlayer, hydrogen or fixed charge. Both of the channel's faces end in Ga and In. The insulator has just enough extra anions to take the electrons of the faces' cut bonds. The channel is an unstrained, ordered cell of eight atoms, and not a random alloy. The insulator was melted and quenched between the faces by the learned potential PET-MAD, with every mass set to 25 u, under restraints that keep the channel whole, its back bonds free of anions, the anions apart and the film unpolarised. Then r²SCAN relaxed it for up to about eight steps at one k-point, with the channel's inner planes held, and lined up the two sides by the potentials at their atoms. The insulator's edges are medians over 6 cells of the glass alone, which PET-MAD quenched and r²SCAN relaxed. They are from PBE0 with 1/ε∞ of exact exchange, in one snapshot of PET-MAD's zero-point and 300 K vibrations. The channel's edges are HSE06's at r²SCAN's lattice, with the valence edge raised as spin–orbit coupling raises r²SCAN's. The code is our DFT code, but for the channel's lattice and spin–orbit shift and the glass's ε∞, which are VASP's.", "check_against_measurements": {"summary": "This method failed its check, against internal photoemission from one group on 12 channels and photoemission from seven groups on silicon. Between channels, a change in the insulator's conduction edge over the channel's valence edge was 0.68 eV off (root mean square), where 0.5 was allowed and predicting no change gives 0.70. A change of insulator was 0.69 eV off for electrons, against 0.64, and 0.87 for holes, against 0.92. Without silica, both were about twice as far off as predicting no change. Against internal photoemission, the conduction edges of insulators other than silica lay 0.5 eV too low on silicon, on average, and 0.5 eV too high on germanium. Barriers for holes were 0.7 eV too high on average, and Al₂O₃'s and HfO₂'s on silicon 0.9 to 2.3 eV too high. Nine of the alloy channels weren't compared, SiGe among them. The channel's gap, which the barrier for electrons subtracts, is unchecked, as are the density, the permittivity and the bonds.", "properties": {}}, "known_limit": "Where our DFT code holds a lanthanide's 4f shell in the core, it uses pslibrary's PAW files with an added f projector. That projector was set by agreement with VASP, so a repeat in VASP isn't wholly independent.", "caveats": ["The potential feels no long-range field, and it sets where the ions near the interface end up, and so the interface's dipole. Melting eight pairs again in r²SCAN moved their mean barriers by up to 0.7 eV, and the standard errors leave that out.", "A stack has a gap if r²SCAN gives it over 0.3 eV at its one k-point. The others are averaged in, and the mean is unsound if they are the majority.", "The learned potential treated Sm as Y. DFT has Sm with its 4f shell in the core, so the edges leave out any 4f levels.", "By our own rule, a cell is partly crystallised if its cations' strongest Bragg peak is over half a perfect crystal's. Glassy ones have 0.15 to 0.4 of it, and some lie between.", "The hybrid's gaps of these glasses can miss those of real films by about 2 eV either way. Silica's is 9.9 eV against a measured 8.9 (Afanas'ev and Stesmans, 2000)."], "against_photoemission": "This very pair wasn't compared. In the check's Al₂O₃ on InGaAs₂, the insulator's conduction edge over the channel's valence edge is 0.27 eV below one group's measured value, and the barrier for holes is 1.33 eV above what follows from that group's gap of the insulator. This design may miss by another amount.", "this_stack": {"electron_barrier_ev": 2.998, "hole_barrier_ev": 2.709, "r2scan_gap_at_one_k_point_ev": 1.385}, "mean_of_all_stacks": {"electron_barrier_ev": 2.776, "hole_barrier_ev": 2.931, "percent_with_a_gap": 100.0}, "partly_crystallised": false, "strongest_bragg_peak_of_the_cations": 0.149, "mean_atom_of_the_channel_faces": {"bonds_to_insulator_anions": 2.188, "bonds_to_insulator_cations": 0.375, "bonds_along_the_face": 0.0, "share_with_under_four_bonds": 0.0}, "largest_force_left_ev_angstrom": 0.062, "quench_ps": 13.8, "structure_from_learned_potential": {"lattice_angstrom": [[11.782, 0.0, 0.0], [0.0, 11.782, 0.0], [0.0, 0.0, 32.602]], "sites_fractional": [["Ga", 0.0465, 0.0295, 0.464], ["In", 0.3023, 0.3128, 0.4493], ["Ga", 0.9909, 0.4853, 0.4659], ["In", 0.2599, 0.7215, 0.4561], ["Ga", 0.5102, 0.006, 0.451], ["In", 0.75, 0.226, 0.4558], ["Ga", 0.5203, 0.499, 0.4369], ["In", 0.712, 0.7112, 0.4503], ["As", 0.1165, 0.3798, 0.4081], ["As", 0.385, 0.1311, 0.4098], ["As", 0.1236, 0.8708, 0.4124], ["As", 0.3895, 0.6268, 0.4015], ["As", 0.6366, 0.3605, 0.4028], ["As", 0.9049, 0.1213, 0.4135], ["As", 0.6135, 0.8701, 0.407], ["As", 0.8863, 0.6161, 0.4116], ["Ga", 0.0071, 0.2519, 0.3634], ["In", 0.248, 0.0001, 0.3637], ["Ga", 0.0021, 0.752, 0.364], ["In", 0.2456, 0.4988, 0.3603], ["Ga", 0.5017, 0.2462, 0.3611], ["In", 0.7578, 0.002, 0.3647], ["Ga", 0.5015, 0.7552, 0.3591], ["In", 0.7582, 0.5033, 0.3604], ["As", 0.1151, 0.125, 0.3162], ["As", 0.385, 0.375, 0.3162], ["As", 0.1151, 0.625, 0.3162], ["As", 0.385, 0.875, 0.3162], ["As", 0.6151, 0.125, 0.3162], ["As", 0.885, 0.375, 0.3162], ["As", 0.6151, 0.625, 0.3162], ["As", 0.885, 0.875, 0.3162], ["Ga", 0.0, 0.0, 0.271], ["In", 0.25, 0.25, 0.271], ["Ga", 0.0, 0.5, 0.271], ["In", 0.25, 0.75, 0.271], ["Ga", 0.5, 0.0, 0.271], ["In", 0.75, 0.25, 0.271], ["Ga", 0.5, 0.5, 0.271], ["In", 0.75, 0.75, 0.271], ["As", 0.1151, 0.375, 0.2259], ["As", 0.385, 0.125, 0.2259], ["As", 0.1151, 0.875, 0.2259], ["As", 0.385, 0.625, 0.2259], ["As", 0.6151, 0.375, 0.2259], ["As", 0.885, 0.125, 0.2259], ["As", 0.6151, 0.875, 0.2259], ["As", 0.885, 0.625, 0.2259], ["Ga", 0.0, 0.25, 0.1807], ["In", 0.25, 0.0, 0.1807], ["Ga", 0.0, 0.75, 0.1807], ["In", 0.25, 0.5, 0.1807], ["Ga", 0.5, 0.25, 0.1807], ["In", 0.75, 0.0, 0.1807], ["Ga", 0.5, 0.75, 0.1807], ["In", 0.75, 0.5, 0.1807], ["As", 0.1151, 0.125, 0.1355], ["As", 0.385, 0.375, 0.1355], ["As", 0.1151, 0.625, 0.1355], ["As", 0.385, 0.875, 0.1355], ["As", 0.6151, 0.125, 0.1355], ["As", 0.885, 0.375, 0.1355], ["As", 0.6151, 0.625, 0.1355], ["As", 0.885, 0.875, 0.1355], ["Ga", 0.994, 0.0082, 0.0913], ["In", 0.2432, 0.2594, 0.0877], ["Ga", 0.0026, 0.5019, 0.0889], ["In", 0.2434, 0.7557, 0.0924], ["Ga", 0.5002, 0.006, 0.0904], ["In", 0.7437, 0.2551, 0.0906], ["Ga", 0.4974, 0.5039, 0.0911], ["In", 0.7403, 0.7596, 0.0888], ["As", 0.121, 0.3913, 0.0387], ["As", 0.3877, 0.1349, 0.0425], ["As", 0.107, 0.8798, 0.0477], ["As", 0.3935, 0.6466, 0.0495], ["As", 0.6082, 0.3792, 0.0435], ["As", 0.8883, 0.1423, 0.0471], ["As", 0.6195, 0.9, 0.0435], ["As", 0.8809, 0.6296, 0.0443], ["Ga", 0.9744, 0.2822, 0.9975], ["In", 0.255, 0.9935, 0.0063], ["Ga", 0.0219, 0.7327, 0.0033], ["In", 0.2718, 0.534, 0.9996], ["Ga", 0.5315, 0.2297, 0.9968], ["In", 0.7799, 0.0119, 0.9966], ["Ga", 0.4763, 0.7972, 0.0032], ["In", 0.7577, 0.4919, 0.0012], ["O", 0.9044, 0.4261, 0.686], ["O", 0.1359, 0.7486, 0.7624], ["O", 0.2526, 0.412, 0.6167], ["Al", 0.5404, 0.9138, 0.5443], ["O", 0.1143, 0.5896, 0.4743], ["Al", 0.7787, 0.4543, 0.7112], ["O", 0.823, 0.3046, 0.6136], ["Sm", 0.7704, 0.6683, 0.5546], ["O", 0.5131, 0.2517, 0.9366], ["Al", 0.4315, 0.3007, 0.8913], ["Sm", 0.7365, 0.1231, 0.6078], ["O", 0.8024, 0.8321, 0.7834], ["O", 0.3719, 0.827, 0.776], ["Al", 0.2071, 0.5281, 0.5122], ["O", 0.578, 0.2331, 0.6223], ["Al", 0.7289, 0.9426, 0.7001], ["O", 0.2899, 0.1606, 0.7765], ["O", 0.1914, 0.8025, 0.506], ["O", 0.1518, 0.2305, 0.5597], ["O", 0.5174, 0.4728, 0.6461], ["O", 0.4385, 0.4077, 0.473], ["O", 0.566, 0.0163, 0.9082], ["O", 0.8913, 0.5873, 0.6037], ["Sm", 0.4981, 0.5072, 0.5284], ["O", 0.3275, 0.5627, 0.6641], ["O", 0.8663, 0.2891, 0.7861], ["O", 0.1973, 0.9712, 0.5816], ["O", 0.3906, 0.6325, 0.83], ["O", 0.9808, 0.7382, 0.5572], ["Al", 0.1505, 0.3895, 0.7848], ["Sm", 0.2534, 0.9953, 0.7554], ["O", 0.1568, 0.5879, 0.5583], ["O", 0.8627, 0.3716, 0.9717], ["Sm", 0.9955, 0.759, 0.4918], ["O", 0.6757, 0.0518, 0.6674], ["Al", 0.2786, 0.7276, 0.7523], ["Al", 0.9226, 0.8951, 0.9345], ["O", 0.9721, 0.3353, 0.4928], ["O", 0.9285, 0.6932, 0.7329], ["O", 0.6227, 0.9342, 0.7388], ["O", 0.1402, 0.6441, 0.9825], ["O", 0.468, 0.1928, 0.5359], ["Sm", 0.1925, 0.4144, 0.6825], ["Sm", 0.9765, 0.875, 0.761], ["O", 0.091, 0.0171, 0.7266], ["Sm", 0.0171, 0.9152, 0.5765], ["O", 0.139, 0.5406, 0.9056], ["O", 0.43, 0.171, 0.8615], ["O", 0.9514, 0.0123, 0.9671], ["O", 0.6023, 0.5857, 0.4752], ["O", 0.5569, 0.6645, 0.8912], ["O", 0.0661, 0.5162, 0.7791], ["Sm", 0.9774, 0.0162, 0.6686], ["Sm", 0.6579, 0.3109, 0.7792], ["O", 0.609, 0.7818, 0.552], ["Sm", 0.4785, 0.8449, 0.7115], ["Al", 0.0061, 0.5761, 0.5659], ["O", 0.0919, 0.1506, 0.8843], ["Sm", 0.9896, 0.1875, 0.7496], ["Al", 0.4602, 0.772, 0.8167], ["Sm", 0.6332, 0.8369, 0.9098], ["O", 0.5694, 0.729, 0.9663], ["O", 0.7382, 0.198, 0.9007], ["O", 0.7265, 0.2382, 0.5228], ["Al", 0.4552, 0.0235, 0.872], ["O", 0.8102, 0.6323, 0.8331], ["O", 0.8653, 0.9717, 0.7176], ["O", 0.7524, 0.8648, 0.8613], ["O", 0.1672, 0.9916, 0.8162], ["Al", 0.1029, 0.2735, 0.5099], ["O", 0.6924, 0.4868, 0.557], ["Al", 0.8439, 0.7779, 0.833], ["Al", 0.9288, 0.3071, 0.6553], ["O", 0.7145, 0.4036, 0.8413], ["Sm", 0.2362, 0.1551, 0.8439], ["Sm", 0.278, 0.7365, 0.5596], ["O", 0.522, 0.7963, 0.6483], ["O", 0.9496, 0.0544, 0.8074], ["O", 0.5646, 0.6723, 0.7134], ["Al", 0.0606, 0.6291, 0.743], ["Sm", 0.7295, 0.6851, 0.7516], ["O", 0.1453, 0.142, 0.486], ["Sm", 0.8501, 0.3778, 0.5463], ["O", 0.2086, 0.3805, 0.5022], ["O", 0.6502, 0.1327, 0.9795], ["O", 0.3641, 0.8768, 0.9727], ["Al", 0.24, 0.6841, 0.667], ["O", 0.6212, 0.1052, 0.4702], ["Sm", 0.8509, 0.1826, 0.8424], ["Sm", 0.4775, 0.4996, 0.7084], ["O", 0.4822, 0.4334, 0.8732], ["O", 0.9043, 0.042, 0.6064], ["O", 0.9846, 0.8278, 0.8288], ["Sm", 0.9176, 0.6833, 0.6622], ["Al", 0.6035, 0.1444, 0.5219], ["O", 0.6291, 0.0325, 0.5581], ["Al", 0.6221, 0.1435, 0.9264], ["Al", 0.0346, 0.967, 0.842], ["Al", 0.0567, 0.0798, 0.9322], ["O", 0.9952, 0.7631, 0.9453], ["O", 0.7777, 0.8859, 0.9487], ["O", 0.7717, 0.5012, 0.7624], ["O", 0.3053, 0.393, 0.791], ["Al", 0.5445, 0.6, 0.9405], ["O", 0.9179, 0.3656, 0.8748], ["O", 0.3352, 0.6043, 0.5079], ["O", 0.0543, 0.2247, 0.9546], ["O", 0.5046, 0.9055, 0.8405], ["O", 0.2303, 0.7584, 0.9108], ["O", 0.0751, 0.3061, 0.6435], ["O", 0.1154, 0.6106, 0.6907], ["Al", 0.3882, 0.4922, 0.6166], ["O", 0.5917, 0.7215, 0.7998], ["O", 0.43, 0.621, 0.5849], ["O", 0.3675, 0.1295, 0.6044], ["O", 0.0224, 0.4198, 0.5723], ["O", 0.7463, 0.7981, 0.6832], ["O", 0.5071, 0.2245, 0.7512], ["O", 0.9201, 0.1879, 0.688], ["O", 0.5244, 0.4712, 0.7808], ["Sm", 0.5303, 0.1648, 0.686], ["O", 0.9177, 0.5493, 0.5178], ["Al", 0.1335, 0.3428, 0.5955], ["O", 0.3989, 0.0144, 0.6933], ["Al", 0.6426, 0.6978, 0.6659], ["O", 0.2398, 0.7709, 0.6241], ["Al", 0.3874, 0.5196, 0.7926], ["O", 0.1207, 0.3184, 0.7387], ["O", 0.8084, 0.7631, 0.4985], ["Al", 0.5271, 0.7375, 0.5969], ["O", 0.4422, 0.3908, 0.5772], ["O", 0.3326, 0.5904, 0.75], ["Sm", 0.3326, 0.9458, 0.6292], ["O", 0.2861, 0.3399, 0.8948], ["O", 0.6641, 0.5093, 0.9462], ["O", 0.4012, 0.5499, 0.9504], ["O", 0.4589, 0.9567, 0.5014], ["O", 0.9956, 0.9465, 0.5077], ["O", 0.1141, 0.3123, 0.8281], ["O", 0.4287, 0.8657, 0.5787], ["Sm", 0.8903, 0.465, 0.8149], ["Sm", 0.0934, 0.3422, 0.8977], ["O", 0.6627, 0.3592, 0.7086], ["O", 0.6541, 0.655, 0.6138], ["O", 0.295, 0.7858, 0.7027], ["Al", 0.1198, 0.6755, 0.9291], ["Al", 0.4614, 0.243, 0.5876], ["Sm", 0.6094, 0.5579, 0.8387], ["Sm", 0.2815, 0.097, 0.5442], ["Sm", 0.6849, 0.456, 0.6245], ["Al", 0.3666, 0.2768, 0.7569], ["O", 0.991, 0.9669, 0.894], ["O", 0.6968, 0.1347, 0.8108], ["O", 0.3553, 0.3443, 0.7084], ["O", 0.9921, 0.8422, 0.6438], ["Al", 0.2738, 0.8941, 0.9257], ["O", 0.1773, 0.9942, 0.9491], ["Sm", 0.7626, 0.3766, 0.9092], ["O", 0.7409, 0.5774, 0.6813], ["Sm", 0.3269, 0.5408, 0.8898], ["Sm", 0.6695, 0.9541, 0.8046], ["O", 0.3228, 0.981, 0.8867]]}, "structure_after_r2scan": {"lattice_angstrom": [[11.782, 0.0, 0.0], [0.0, 11.782, 0.0], [0.0, 0.0, 32.602]], "sites_fractional": [["Ga", 0.0445, 0.0175, 0.4598], ["In", 0.2973, 0.3009, 0.4477], ["Ga", 0.9919, 0.4693, 0.462], ["In", 0.2567, 0.7134, 0.4549], ["Ga", 0.501, 0.9937, 0.4478], ["In", 0.7441, 0.2093, 0.4543], ["Ga", 0.5164, 0.4903, 0.434], ["In", 0.7073, 0.7038, 0.4474], ["As", 0.1151, 0.37, 0.4058], ["As", 0.3816, 0.1254, 0.4077], ["As", 0.1233, 0.8638, 0.4094], ["As", 0.3883, 0.6232, 0.4001], ["As", 0.6359, 0.3513, 0.4022], ["As", 0.9019, 0.115, 0.4109], ["As", 0.6109, 0.8638, 0.4048], ["As", 0.8857, 0.6119, 0.4087], ["Ga", 0.0016, 0.2476, 0.3621], ["In", 0.2455, 0.9971, 0.3626], ["Ga", 0.9986, 0.7485, 0.3629], ["In", 0.2428, 0.4965, 0.3602], ["Ga", 0.4993, 0.2434, 0.3606], ["In", 0.7542, 0.9986, 0.364], ["Ga", 0.4986, 0.7512, 0.358], ["In", 0.7533, 0.4984, 0.3602], ["As", 0.1151, 0.125, 0.3162], ["As", 0.385, 0.375, 0.3162], ["As", 0.1151, 0.625, 0.3162], ["As", 0.385, 0.875, 0.3162], ["As", 0.6151, 0.125, 0.3162], ["As", 0.885, 0.375, 0.3162], ["As", 0.6151, 0.625, 0.3162], ["As", 0.885, 0.875, 0.3162], ["Ga", 0.0, 0.0, 0.271], ["In", 0.25, 0.25, 0.271], ["Ga", 0.0, 0.5, 0.271], ["In", 0.25, 0.75, 0.271], ["Ga", 0.5, 0.0, 0.271], ["In", 0.75, 0.25, 0.271], ["Ga", 0.5, 0.5, 0.271], ["In", 0.75, 0.75, 0.271], ["As", 0.1151, 0.375, 0.2259], ["As", 0.385, 0.125, 0.2259], ["As", 0.1151, 0.875, 0.2259], ["As", 0.385, 0.625, 0.2259], ["As", 0.6151, 0.375, 0.2259], ["As", 0.885, 0.125, 0.2259], ["As", 0.6151, 0.875, 0.2259], ["As", 0.885, 0.625, 0.2259], ["Ga", 0.0, 0.25, 0.1807], ["In", 0.25, 0.0, 0.1807], ["Ga", 0.0, 0.75, 0.1807], ["In", 0.25, 0.5, 0.1807], ["Ga", 0.5, 0.25, 0.1807], ["In", 0.75, 0.0, 0.1807], ["Ga", 0.5, 0.75, 0.1807], ["In", 0.75, 0.5, 0.1807], ["As", 0.1151, 0.125, 0.1355], ["As", 0.385, 0.375, 0.1355], ["As", 0.1151, 0.625, 0.1355], ["As", 0.385, 0.875, 0.1355], ["As", 0.6151, 0.125, 0.1355], ["As", 0.885, 0.375, 0.1355], ["As", 0.6151, 0.625, 0.1355], ["As", 0.885, 0.875, 0.1355], ["Ga", 0.993, 0.0081, 0.0922], ["In", 0.2431, 0.2584, 0.0885], ["Ga", 0.0019, 0.5017, 0.0897], ["In", 0.2406, 0.7581, 0.0931], ["Ga", 0.499, 0.0062, 0.0908], ["In", 0.7426, 0.2554, 0.0912], ["Ga", 0.4969, 0.504, 0.0918], ["In", 0.7395, 0.7591, 0.0894], ["As", 0.1167, 0.3872, 0.0401], ["As", 0.3859, 0.1344, 0.0429], ["As", 0.1042, 0.8808, 0.0479], ["As", 0.3888, 0.644, 0.0517], ["As", 0.6061, 0.3779, 0.0442], ["As", 0.8835, 0.1366, 0.0484], ["As", 0.6152, 0.8961, 0.0445], ["As", 0.8801, 0.6282, 0.0457], ["Ga", 0.9707, 0.273, 0.0002], ["In", 0.2529, 0.9937, 0.0067], ["Ga", 0.0208, 0.7305, 0.0054], ["In", 0.2664, 0.528, 0.0031], ["Ga", 0.5299, 0.2277, 0.9981], ["In", 0.7746, 0.0044, 0.9981], ["Ga", 0.4684, 0.7915, 0.0059], ["In", 0.7604, 0.4876, 0.0029], ["O", 0.9004, 0.415, 0.6811], ["O", 0.1332, 0.7352, 0.7611], ["O", 0.2415, 0.3926, 0.6146], ["Al", 0.5285, 0.8913, 0.54], ["O", 0.1153, 0.5764, 0.4697], ["Al", 0.7751, 0.4409, 0.7082], ["O", 0.8173, 0.2869, 0.6106], ["Sm", 0.7624, 0.6543, 0.5525], ["O", 0.5144, 0.2473, 0.9378], ["Al", 0.4264, 0.2911, 0.8933], ["Sm", 0.7268, 0.1064, 0.6037], ["O", 0.7955, 0.8221, 0.7843], ["O", 0.3637, 0.8173, 0.7765], ["Al", 0.2044, 0.5149, 0.5085], ["O", 0.571, 0.2269, 0.6187], ["Al", 0.7195, 0.9455, 0.7025], ["O", 0.2839, 0.1517, 0.7802], ["O", 0.1812, 0.7994, 0.5026], ["O", 0.1458, 0.2093, 0.5563], ["O", 0.5009, 0.4518, 0.6431], ["O", 0.4311, 0.4004, 0.4691], ["O", 0.5559, 0.0084, 0.9113], ["O", 0.8869, 0.5567, 0.5983], ["Sm", 0.4927, 0.5015, 0.5268], ["O", 0.316, 0.5425, 0.6629], ["O", 0.8654, 0.2729, 0.7899], ["O", 0.1911, 0.9467, 0.5807], ["O", 0.3842, 0.6253, 0.8292], ["O", 0.9734, 0.7167, 0.5537], ["Al", 0.1448, 0.3745, 0.7856], ["Sm", 0.2531, 0.9844, 0.755], ["O", 0.1501, 0.5698, 0.5544], ["O", 0.8636, 0.3658, 0.9738], ["Sm", 0.987, 0.7429, 0.486], ["O", 0.6686, 0.04, 0.6648], ["Al", 0.2757, 0.716, 0.7516], ["Al", 0.9141, 0.8845, 0.9354], ["O", 0.9687, 0.3171, 0.4877], ["O", 0.9243, 0.6761, 0.7328], ["O", 0.6136, 0.9627, 0.7409], ["O", 0.1407, 0.6441, 0.9854], ["O", 0.4626, 0.1756, 0.534], ["Sm", 0.1789, 0.3941, 0.6821], ["Sm", 0.9731, 0.8617, 0.7603], ["O", 0.0886, 0.002, 0.7244], ["Sm", 0.0065, 0.9017, 0.5713], ["O", 0.1317, 0.5374, 0.9091], ["O", 0.4278, 0.1625, 0.8636], ["O", 0.9408, 0.0054, 0.9668], ["O", 0.6014, 0.5767, 0.4708], ["O", 0.5296, 0.6507, 0.8958], ["O", 0.0664, 0.5028, 0.7777], ["Sm", 0.9754, 0.0019, 0.6647], ["Sm", 0.6591, 0.2979, 0.7835], ["O", 0.5887, 0.755, 0.5479], ["Sm", 0.4883, 0.833, 0.715], ["Al", 0.001, 0.5555, 0.5605], ["O", 0.0646, 0.1451, 0.8859], ["Sm", 0.975, 0.1655, 0.7489], ["Al", 0.4489, 0.7669, 0.8176], ["Sm", 0.6203, 0.8259, 0.9134], ["O", 0.563, 0.7175, 0.9712], ["O", 0.7384, 0.1786, 0.9052], ["O", 0.7193, 0.2149, 0.521], ["Al", 0.4472, 0.016, 0.8745], ["O", 0.7972, 0.6202, 0.8289], ["O", 0.8596, 0.9666, 0.717], ["O", 0.7484, 0.842, 0.8648], ["O", 0.1586, 0.9768, 0.8183], ["Al", 0.0984, 0.2583, 0.5074], ["O", 0.6828, 0.4719, 0.5536], ["Al", 0.837, 0.7632, 0.833], ["Al", 0.9193, 0.2901, 0.6521], ["O", 0.7083, 0.3952, 0.8431], ["Sm", 0.226, 0.1462, 0.8477], ["Sm", 0.2619, 0.7295, 0.5593], ["O", 0.5049, 0.7837, 0.647], ["O", 0.9416, 0.0284, 0.8082], ["O", 0.5537, 0.6481, 0.7114], ["Al", 0.0579, 0.6159, 0.7429], ["Sm", 0.7253, 0.6661, 0.7522], ["O", 0.1427, 0.1293, 0.4815], ["Sm", 0.8429, 0.3601, 0.5433], ["O", 0.2035, 0.3667, 0.4994], ["O", 0.6435, 0.1249, 0.9824], ["O", 0.3599, 0.8735, 0.9739], ["Al", 0.2368, 0.6672, 0.6678], ["O", 0.6116, 0.0927, 0.4666], ["Sm", 0.8658, 0.1672, 0.8495], ["Sm", 0.4705, 0.4751, 0.7079], ["O", 0.478, 0.4222, 0.8757], ["O", 0.901, 0.0343, 0.6017], ["O", 0.9799, 0.8036, 0.8302], ["Sm", 0.9233, 0.6482, 0.6591], ["Al", 0.595, 0.124, 0.519], ["O", 0.6203, 0.0072, 0.5527], ["Al", 0.6169, 0.1324, 0.9292], ["Al", 0.0284, 0.9424, 0.8429], ["Al", 0.0478, 0.0709, 0.9342], ["O", 0.9905, 0.7556, 0.9475], ["O", 0.7713, 0.874, 0.9518], ["O", 0.7716, 0.4749, 0.7602], ["O", 0.2995, 0.3826, 0.7905], ["Al", 0.5353, 0.5893, 0.9459], ["O", 0.909, 0.3578, 0.8786], ["O", 0.3277, 0.5989, 0.5043], ["O", 0.0558, 0.2117, 0.9594], ["O", 0.4926, 0.8956, 0.844], ["O", 0.2287, 0.7509, 0.9126], ["O", 0.0646, 0.2809, 0.6398], ["O", 0.1089, 0.5963, 0.6902], ["Al", 0.3736, 0.475, 0.6144], ["O", 0.5792, 0.7248, 0.7975], ["O", 0.4154, 0.607, 0.5849], ["O", 0.3609, 0.1153, 0.6034], ["O", 0.0219, 0.3985, 0.5668], ["O", 0.7064, 0.7984, 0.6914], ["O", 0.5012, 0.2232, 0.753], ["O", 0.9034, 0.1755, 0.6856], ["O", 0.5193, 0.4658, 0.783], ["Sm", 0.521, 0.1565, 0.6867], ["O", 0.9168, 0.5337, 0.5115], ["Al", 0.1269, 0.3199, 0.5925], ["O", 0.3912, 0.0035, 0.6958], ["Al", 0.6324, 0.686, 0.6658], ["O", 0.2213, 0.7538, 0.6257], ["Al", 0.3799, 0.5111, 0.7923], ["O", 0.1114, 0.2983, 0.741], ["O", 0.7972, 0.7579, 0.4964], ["Al", 0.5142, 0.7221, 0.5962], ["O", 0.428, 0.3763, 0.5738], ["O", 0.3239, 0.5776, 0.7494], ["Sm", 0.329, 0.9264, 0.6324], ["O", 0.2807, 0.3251, 0.8973], ["O", 0.6607, 0.508, 0.9496], ["O", 0.3954, 0.535, 0.9558], ["O", 0.4469, 0.94, 0.4975], ["O", 0.983, 0.9374, 0.5019], ["O", 0.1028, 0.3117, 0.8312], ["O", 0.4204, 0.8529, 0.5765], ["Sm", 0.895, 0.4512, 0.8163], ["Sm", 0.0858, 0.3408, 0.9043], ["O", 0.6568, 0.3513, 0.7009], ["O", 0.6443, 0.6454, 0.6139], ["O", 0.2952, 0.7712, 0.7019], ["Al", 0.116, 0.6718, 0.932], ["Al", 0.4513, 0.23, 0.5853], ["Sm", 0.6008, 0.5526, 0.8404], ["Sm", 0.2806, 0.0703, 0.5403], ["Sm", 0.6725, 0.4304, 0.6235], ["Al", 0.3585, 0.2641, 0.7583], ["O", 0.9858, 0.9503, 0.8946], ["O", 0.6971, 0.129, 0.8172], ["O", 0.343, 0.3161, 0.7075], ["O", 0.963, 0.8233, 0.64], ["Al", 0.2676, 0.888, 0.9275], ["O", 0.1701, 0.9875, 0.9503], ["Sm", 0.7455, 0.3648, 0.9115], ["O", 0.7415, 0.5719, 0.6807], ["Sm", 0.3251, 0.5412, 0.892], ["Sm", 0.6642, 0.9487, 0.8077], ["O", 0.3133, 0.9781, 0.8889]]}, "definitions": "The barrier for holes is the channel's valence edge less the insulator's, and that for electrons is the insulator's conduction edge less the channel's. By our own rule, the glass's valence edge passes over one filled level for every 20 anions, which in oxides usually puts it 0.2 to 0.7 eV under the highest, and with nitrogen can put it further. Its conduction edge passes over up to as many empty levels that are spread over fewer than ten atoms.", "run_times": ["r²SCAN and HSE06 on the channel's crystal in our DFT code (8 atoms): 279 s on 16 vCPUs (AMD EPYC).", "melt, quench and vibrations of the glass with PET-MAD, 6 runs (105 atoms): 2,243 to 2,611 s each on 4 vCPUs (AMD EPYC).", "r²SCAN relaxation of the glass in our DFT code, 6 runs (105 atoms): 200 to 678 s each on 16 vCPUs (AMD EPYC, Intel Xeon).", "levels of the glass in our DFT code, once with HSE06 and twice with dielectric-dependent PBE0, 6 runs (105 atoms): 163 to 250 s each on 16 vCPUs (AMD EPYC).", "melt and quench of the insulator on the channel with PET-MAD, 10 runs (250 atoms): 831 to 1,536 s each on 16 vCPUs (AMD EPYC, Intel Xeon).", "r²SCAN relaxation of the stack in our DFT code, 10 runs (250 atoms): 314 to 713 s each on 16 vCPUs (AMD EPYC, Intel Xeon)."]}